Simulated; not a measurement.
{"formula": "NiPtZn3Sn2", "space_group": "P6_3/mmc", "property": "Bader charges", "method": {"name": "r²SCAN, with Bader's analysis of the density", "program": "our DFT code", "known_error": "In our tests on over 100 crystals, our DFT code's and VASP's mean charges of an element differed by 0.01 e in the median, and by about 0.3 e at most, in perchlorates, where our DFT code's match a calculation with all the electrons."}, "notes": ["Sites are numbered by element in the order of the structure's list, and are given only where an element's atoms differ by 0.05 e or more.", "A Bader charge is not an oxidation state: in a salt it's usually smaller, and in an alloy it also counts how the atoms share the space.", "Our own script averages the atoms' charges, and gives any maximum of the density on a bond between two like atoms of a non-metal or metalloid to those atoms.", "Electrons between the atoms, as in an electride, count as an atom's unless the density has a maximum there.", "The values leave out spin–orbit coupling."], "values": {"mean_charges_e": {"Ni": -0.51, "Pt": -1.25, "Zn": 0.21, "Sn": 0.57}, "charges_of_unlike_sites_e": {"Zn1": 0.16, "Zn2": 0.23}, "mean_basin_volumes_Å3": {"Ni": 13.9, "Pt": 23.4, "Zn": 13.8, "Sn": 20.2}}, "structure": {"cell": {"a": 4.224, "c": 15.436}, "sites": [["Ni", "2c", "1/3", "2/3", 0.25], ["Pt", "2a", 0, 0, 0], ["Zn", "2d", "1/3", "2/3", 0.75], ["Zn", "4e", 0, 0, 0.1716], ["Sn", "4f", "1/3", "2/3", 0.0797]], "relaxed_in": "r²SCAN", "starting_structure": "a calculated one, made by putting other elements into a structure from the Materials Project or the Crystallography Open Database and relaxing it with the learned potential PET-OMat"}, "ground_state": {"method": "r²SCAN", "program": "our DFT code", "energy_above_hull_meV_per_atom": 7, "magnetic_order": "none"}, "run_times": {"this_property": ["Our DFT code, r²SCAN single point with Bader charges (14 atoms, 576 k-points): 46 s on 4 vCPUs (AMD EPYC)."]}}